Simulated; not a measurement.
{"series": "Ions by the loss of PF3 from MCp(PF3), in the gas", "what_changes": "the central atom, M", "about": "These values are gathered from the members' own records, and the series may have further members that aren't given here. A pair of members is compared in the methods that have both. The methods disagree on it if two put it in opposite orders, each by more than any stated margin, and it's otherwise too close to tell if one is within that margin. Signs are counted likewise. A percentage is null where the mean size is within the margin. Agreement between methods doesn't show that they're right.", "quantities": [{"quantity": "the threshold at 0 K of dissociative attachment, with the electron on what is lost, in eV", "methods_and_checks": ["A threshold is the least energy that an electron has to bring for the parts at rest, with no barrier or resonance calculated, and a negative one means that the step gives out energy. Single points in PySCF, in a triple-zeta basis with diffuse functions (quadruple zeta for CCSD(T)), on ωB97X-D3(BJ) structures, with a shared spin–orbit shift and, unless the value is vertical, zero-point energy. A member may never have been made. Each ion has the lowest form that any start reached. Other isomers weren't searched for, and may lie lower. Thresholds of attachment aren't checked against measurements."], "members": [{"member": "e⁻ + CoCp(PF3) → CoCp + PF3⁻", "ωB97M-V": 2.03, "PBE0-D3(BJ)": 2.1, "r²SCAN-D4": 2.48, "B2GP-PLYP-D3(BJ)": 2.36}, {"member": "e⁻ + RhCp(PF3) → RhCp + PF3⁻", "note": "The methods disagree on the spin of RhCp(PF3): the triplet is lower in PBE0-D3(BJ) and r²SCAN-D4, by up to 0.07 eV. The relaxed RhCp(PF3) is taken as the singlet in every method.", "ωB97M-V": 2.12, "PBE0-D3(BJ)": 2.13, "r²SCAN-D4": 2.34, "B2GP-PLYP-D3(BJ)": 2.64}, {"member": "e⁻ + IrCp(PF3) → IrCp + PF3⁻", "note": "The singlet of IrCp(PF3) lies too close to its triplet to be sure of its spin.", "ωB97M-V": 3.12, "PBE0-D3(BJ)": 3.15, "r²SCAN-D4": 3.25, "B2GP-PLYP-D3(BJ)": 3.36}, {"member": "e⁻ + CuCp(PF3) → CuCp + PF3⁻", "ωB97M-V": 2.09, "PBE0-D3(BJ)": 2.15, "r²SCAN-D4": 2.56, "B2GP-PLYP-D3(BJ)": 2.43}], "agreement": {"margin": 0.05, "all methods": {"on_each_member's_sign": {"agree": 4, "disagree": 0}, "on_each_pair's_order": {"agree": 3, "disagree": 2, "too_close_to_tell": 1}}, "PBE0-D3(BJ) against ωB97M-V": {"on_each_member's_sign": {"agree": 4, "disagree": 0}, "on_each_pair's_order": {"agree": 3, "disagree": 0, "too_close_to_tell": 3}, "mean_difference": 0.0425, "mean_absolute_difference_as_percent_of_the_mean_size": 1.8, "mean_absolute_difference_in_changes_between_members_as_percent_of_their_mean_size": 6.4}, "r²SCAN-D4 against ωB97M-V": {"on_each_member's_sign": {"agree": 4, "disagree": 0}, "on_each_pair's_order": {"agree": 4, "disagree": 1, "too_close_to_tell": 1}, "mean_difference": 0.318, "mean_absolute_difference_as_percent_of_the_mean_size": 13.6, "mean_absolute_difference_in_changes_between_members_as_percent_of_their_mean_size": 37.9}, "B2GP-PLYP-D3(BJ) against ωB97M-V": {"on_each_member's_sign": {"agree": 4, "disagree": 0}, "on_each_pair's_order": {"agree": 5, "disagree": 0, "too_close_to_tell": 1}, "mean_difference": 0.358, "mean_absolute_difference_as_percent_of_the_mean_size": 15.3, "mean_absolute_difference_in_changes_between_members_as_percent_of_their_mean_size": 25.8}}}, {"quantity": "the threshold at 0 K of dissociative ionisation, in eV", "methods_and_checks": ["A threshold is the least energy that an electron has to bring for the parts at rest, with no barrier or resonance calculated, and a negative one means that the step gives out energy. Single points in PySCF, in a triple-zeta basis with diffuse functions (quadruple zeta for CCSD(T)), on ωB97X-D3(BJ) structures, with a shared spin–orbit shift and, unless the value is vertical, zero-point energy. A member may never have been made. Each ion has the lowest form that any start reached. Other isomers weren't searched for, and may lie lower. The check that follows covers only the members that are marked as within it. On 16 measured thresholds of dissociative ionisation (of halomethanes, three hydrides and three carbonyls), ωB97M-V is off by a mean of 0.25 eV (2.1%), which passes the limit of 3% that was set beforehand, as do its trends."], "members": [{"member": "e⁻ + CoCp(PF3) → CoCp⁺ + PF3 + 2 e⁻", "ωB97M-V": 8.4, "PBE0-D3(BJ)": 8.54, "r²SCAN-D4": 9.03, "B2GP-PLYP-D3(BJ)": 9.08}, {"member": "e⁻ + RhCp(PF3) → RhCp⁺ + PF3 + 2 e⁻", "note": "The methods disagree on the spin of RhCp(PF3): the triplet is lower in PBE0-D3(BJ) and r²SCAN-D4, by up to 0.07 eV. The relaxed RhCp(PF3) is taken as the singlet in every method.", "ωB97M-V": 8.32, "PBE0-D3(BJ)": 8.47, "r²SCAN-D4": 8.65, "B2GP-PLYP-D3(BJ)": 8.72}, {"member": "e⁻ + IrCp(PF3) → IrCp⁺ + PF3 + 2 e⁻", "note": "The singlet of IrCp(PF3) lies too close to its triplet to be sure of its spin.", "ωB97M-V": 9.15, "PBE0-D3(BJ)": 9.39, "r²SCAN-D4": 9.67, "B2GP-PLYP-D3(BJ)": 9.37}, {"member": "e⁻ + CuCp(PF3) → CuCp⁺ + PF3 + 2 e⁻", "ωB97M-V": 9.24, "PBE0-D3(BJ)": 9.38, "r²SCAN-D4": 9.73, "B2GP-PLYP-D3(BJ)": 9.69}], "agreement": {"margin": 0.05, "all methods": {"on_each_member's_sign": {"agree": 4, "disagree": 0}, "on_each_pair's_order": {"agree": 5, "disagree": 0, "too_close_to_tell": 1}}, "PBE0-D3(BJ) against ωB97M-V": {"on_each_member's_sign": {"agree": 4, "disagree": 0}, "on_each_pair's_order": {"agree": 5, "disagree": 0, "too_close_to_tell": 1}, "mean_difference": 0.167, "mean_absolute_difference_as_percent_of_the_mean_size": 1.9, "mean_absolute_difference_in_changes_between_members_as_percent_of_their_mean_size": 8.8}, "r²SCAN-D4 against ωB97M-V": {"on_each_member's_sign": {"agree": 4, "disagree": 0}, "on_each_pair's_order": {"agree": 6, "disagree": 0}, "mean_difference": 0.492, "mean_absolute_difference_as_percent_of_the_mean_size": 5.6, "mean_absolute_difference_in_changes_between_members_as_percent_of_their_mean_size": 26.5}, "B2GP-PLYP-D3(BJ) against ωB97M-V": {"on_each_member's_sign": {"agree": 4, "disagree": 0}, "on_each_pair's_order": {"agree": 6, "disagree": 0}, "mean_difference": 0.437, "mean_absolute_difference_as_percent_of_the_mean_size": 5.0, "mean_absolute_difference_in_changes_between_members_as_percent_of_their_mean_size": 40.7}}}, {"quantity": "the threshold at 0 K of dissociative attachment, with the electron on what remains, in eV", "methods_and_checks": ["A threshold is the least energy that an electron has to bring for the parts at rest, with no barrier or resonance calculated, and a negative one means that the step gives out energy. Single points in PySCF, in a triple-zeta basis with diffuse functions (quadruple zeta for CCSD(T)), on ωB97X-D3(BJ) structures, with a shared spin–orbit shift and, unless the value is vertical, zero-point energy. A member may never have been made. Each ion has the lowest form that any start reached. Other isomers weren't searched for, and may lie lower. Thresholds of attachment aren't checked against measurements."], "members": [{"member": "e⁻ + CoCp(PF3) → CoCp⁻ + PF3", "note": "CoCp⁻ keeps 1 imaginary mode, of up to 175i cm⁻¹, which pushing the atoms that way didn't remove.", "ωB97M-V": 1.02, "PBE0-D3(BJ)": 1.09, "r²SCAN-D4": 1.31, "B2GP-PLYP-D3(BJ)": 1.24}, {"member": "e⁻ + RhCp(PF3) → RhCp⁻ + PF3", "note": "The methods disagree on the spin of RhCp(PF3): the triplet is lower in PBE0-D3(BJ) and r²SCAN-D4, by up to 0.07 eV. The relaxed RhCp(PF3) is taken as the singlet in every method.", "ωB97M-V": 1.25, "PBE0-D3(BJ)": 1.3, "r²SCAN-D4": 1.39, "B2GP-PLYP-D3(BJ)": 1.67}, {"member": "e⁻ + IrCp(PF3) → IrCp⁻ + PF3", "note": "The singlet of IrCp(PF3) lies too close to its triplet to be sure of its spin.", "ωB97M-V": 1.67, "PBE0-D3(BJ)": 1.84, "r²SCAN-D4": 1.87, "B2GP-PLYP-D3(BJ)": 1.89}, {"member": "e⁻ + CuCp(PF3) → CuCp⁻ + PF3", "note": "CuCp⁻ keeps 1 imaginary mode, of up to 67i cm⁻¹, which pushing the atoms that way didn't remove.", "ωB97M-V": 1.0, "PBE0-D3(BJ)": 1.07, "r²SCAN-D4": 1.33, "B2GP-PLYP-D3(BJ)": 1.3}], "agreement": {"margin": 0.05, "all methods": {"on_each_member's_sign": {"agree": 4, "disagree": 0}, "on_each_pair's_order": {"agree": 5, "disagree": 0, "too_close_to_tell": 1}}, "PBE0-D3(BJ) against ωB97M-V": {"on_each_member's_sign": {"agree": 4, "disagree": 0}, "on_each_pair's_order": {"agree": 5, "disagree": 0, "too_close_to_tell": 1}, "mean_difference": 0.09, "mean_absolute_difference_as_percent_of_the_mean_size": 7.3, "mean_absolute_difference_in_changes_between_members_as_percent_of_their_mean_size": 16.1}, "r²SCAN-D4 against ωB97M-V": {"on_each_member's_sign": {"agree": 4, "disagree": 0}, "on_each_pair's_order": {"agree": 5, "disagree": 0, "too_close_to_tell": 1}, "mean_difference": 0.24, "mean_absolute_difference_as_percent_of_the_mean_size": 19.4, "mean_absolute_difference_in_changes_between_members_as_percent_of_their_mean_size": 29.5}, "B2GP-PLYP-D3(BJ) against ωB97M-V": {"on_each_member's_sign": {"agree": 4, "disagree": 0}, "on_each_pair's_order": {"agree": 5, "disagree": 0, "too_close_to_tell": 1}, "mean_difference": 0.29, "mean_absolute_difference_as_percent_of_the_mean_size": 23.5, "mean_absolute_difference_in_changes_between_members_as_percent_of_their_mean_size": 30.4}}}]}